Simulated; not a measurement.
{"formula": "BiScS3", "space_group": "R3c", "property": "orbital make-up of the electronic states", "method": {"name": "r²SCAN, with Löwdin's projections of the states", "program": "our DFT code", "known_error": "In our tests on 61 crystals, our DFT code and VASP agreed within 0.05 eV on a centre and 1 point on a share nine times in ten, but another choice of orbitals often changes a share by 10 to 60% of itself, and typically moves a centre by 0.1 eV, or by 0.3 for an early metal's d and 0.7 for a metal's p."}, "notes": ["Our DFT code projects the states on free atoms' orbitals, made orthogonal by Löwdin's method, and our own script averages over energy, so counts and shares are approximate.", "A shell's centre is the mean energy of the middle 80% of its filled states, over all its element's atoms, and its marks are the means around their 10% and 90% points. Its count includes its share of the bonds, so a formally empty shell has one too.", "Energies are from the valence-band top, and states are counted down to −17 eV. A shell may have gaps between its marks, so its centre is a mean and needn't be a level. Weight in a distant band can pull a mark far out, and the centre too.", "The shares of the highest filled and the lowest empty state are means over any states that are degenerate with them. Those within 0.3 eV can differ, since a flatter band nearby can outweigh that state.", "The rest of the states lies in shells that aren't named, such as most elements' outer s, or in no orbital, as between the atoms. Most metals' empty p shells aren't projected on, so their neighbours' counts and shares take in part of that weight.", "The d shell of Sc is wide enough to take in part of the neighbours' states, so its weight in the filled states can be too high.", "These states are calculated without spin–orbit coupling, which would split Bi 6p.", "The remaining notes are on the crystal's structure and ground state.", "Without spin–orbit coupling, the gap in r²SCAN of a compound of Pb, Bi or Po can be far wider than the real one, as it is in PbTe and Bi₂Te₃.", "With spin–orbit coupling a gap in r²SCAN is usually too narrow, so it needn't be nearer the real one than the gap without."], "values": {"filled_shells": {"Bi 6s": {"electrons_per_atom": 2.0, "centre_eV": -10.07, "lower_mark_eV": -13.5, "upper_mark_eV": -3.1}, "Bi 6p": {"electrons_per_atom": 2.1, "centre_eV": null, "lower_mark_eV": null, "upper_mark_eV": -2.0}, "Sc 3d": {"electrons_per_atom": 1.6, "centre_eV": null, "lower_mark_eV": null, "upper_mark_eV": -1.1}, "S 3p": {"electrons_per_atom": 4.8, "centre_eV": -2.35, "lower_mark_eV": -4.2, "upper_mark_eV": -0.8}}, "shares_within_0.3_eV_of_the_valence_band_top_percent": {"S 3p": 87, "Bi 6s": 6, "Sc 3d": 5, "Bi 6p": 1, "the rest": 2}, "shares_within_0.3_eV_of_the_conduction_band_bottom_percent": {"Sc 3d": 57, "Bi 6p": 28, "S 3p": 8, "the rest": 8}, "shares_of_the_highest_filled_state_percent": {"S 3p": 89, "Bi 6s": 5, "Sc 3d": 3, "the rest": 2}, "shares_of_the_lowest_empty_state_percent": {"Sc 3d": 56, "Bi 6p": 29, "S 3p": 8, "the rest": 8}}, "structure": {"cell": {"a": 6.83, "c": 17.834}, "sites": [["Bi", "6a", 0, 0, 0], ["Sc", "6a", 0, 0, 0.1996], ["S", "18b", 0.0614, 0.3481, 0.2727]], "relaxed_in": "r²SCAN", "starting_structure": "a calculated one, made by putting other elements into a structure from the Materials Project or the Crystallography Open Database and relaxing it with the learned potential PET-OMat"}, "ground_state": {"method": "r²SCAN", "program": "our DFT code", "energy_above_hull_meV_per_atom": 38, "magnetic_order": "none"}, "notes_on_the_results": {"notes": ["Part of Bi 6p lies far down, among the s bands, which pull its lower mark down to −12.1 eV, and can pull its centre too, which comes out at −4.47 eV, so neither is given as a value.", "Part of Sc 3d lies far down, among the s bands, which pull its lower mark down to −9.7 eV, and can pull its centre too, which comes out at −2.98 eV, so neither is given as a value."]}, "run_times": {"this_property": ["Our DFT code, r²SCAN single point with density of states (10 atoms, 5×5×5 k-mesh, 10×10×10 k-mesh for the density of states): 20 s on 16 vCPUs (AMD EPYC)."]}}